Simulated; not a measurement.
{"formula": "BaGe2P2", "space_group": "P4_2mc", "property": "pair of antisites", "of": {"defect": "Ba and Ge on each other's sites", "charge": 0}, "method": {"name": "r²SCAN supercell, relaxed in a fixed cell", "program": "dft", "known_error": "It wasn't checked against measurement; in our tests larger cells changed it by up to 0.52 eV, and may change it by more where the two atoms aren't neighbours or leave their sites."}, "notes": ["Two nearby atoms of unlike elements, from among Ba and Ge, were exchanged in a supercell of 60 atoms that repeats every 10.8 Å, and all atoms were relaxed in the fixed cell.", "Only the neutral defect was calculated, though in a crystal with a gap a charged one may cost less.", "An element's sites are numbered in the order in which the structure lists them."], "structure": {"cell": {"a": 7.66, "c": 8.54}, "sites": [["Ba", "2a", 0, 0, 0], ["Ba", "2c", 0, 0.5, 0.0287], ["Ge", "4e", 0.1666, 0.5, 0.6174], ["Ge", "4e", 0.3321, 0.5, 0.369], ["P", "8f", 0.2349, 0.2503, 0.7588]], "relaxed_in": "r²SCAN", "starting_structure": "a measured one from the Crystallography Open Database"}, "values": {"energy_to_exchange_two_nearby_atoms_eV": 3.99}, "ground_state": {"method": "r²SCAN", "program": "dft", "energy_above_hull_meV_per_atom": 0, "magnetic_order": "none"}, "notes_on_the_results": {"notes": ["The cheapest pair is Ba1–Ge2 (4.73 Å), whose exchange takes 3.99 eV.", "The mean distance to the atoms that were nearest to each site goes from 3.39 to 3.51 Å with Ge on Ba1's site (8 P, which end at 2.43 to 4.68 Å) and from 2.42 to 3.24 Å with Ba on Ge2's site (2 Ge and 2 P, which end at 3.11 to 3.29 Å). Those atoms are each site's nearest before the swap, and needn't be so afterwards. The distances that shorten by 0.4 Å or more, to under 3.6 Å, are 1 Ba–Ge from 3.86 to 3.08 Å, 1 Ba–Ge from 4.39 to 3.41 Å, 1 Ba–P from 3.90 to 3.33 Å, 1 Ba–Ge from 4.27 to 3.55 Å, 2 Ge–P from 3.34 to 2.43 Å, 1 Ge–P from 3.34 to 2.88 Å and 4 more, which may include new bonds. In all, 2 Ge and 1 Ba move by 1.1 to 1.6 Å.", "The crystal's gap in r²SCAN is 0.87 eV, and the swap leaves 2.0 empty states in it, about 0.6 eV above the valence band.", "A learned potential (PET-OMat) gave DFT its first guesses, and found no other low minimum by pushing the atoms around this pair, leaving aside any in which it goes back. Also relaxed: Ba2–Ge2 (3.86 Å), 0.17 eV higher; Ba2–Ge2 (4.26 Å), 0.70 eV higher. Further pairs were relaxed only with that potential, which puts Ba2–Ge1 (3.74 Å) higher, though it can misrank them, but can't rule out Ba1–Ge1 (4.16 Å).", "The remaining notes are on the crystal's structure and ground state.", "At its size, the gap in r²SCAN is typically 20 to 40% too narrow, by our tests, and can be under half the real one."]}, "run_times": {"this_property": ["The learned potential PET-OMat, relaxations of a supercell with an antisite pair (60 atoms, 5 defect positions): 57 s on 16 vCPUs (Intel Xeon).", "r²SCAN relaxation in a fixed cell, 4 runs (60 atoms, 9 k-points): from 61 s (5 steps) to 2.0 min (10 steps) on 16 vCPUs (Intel Xeon), summing to 6.4 min.", "r²SCAN single point, 7 runs (60 atoms): from 67 s (9 k-points, spin-polarised) to 2.3 min (36 k-points) on 16 vCPUs (Intel Xeon), summing to 11 min.", "r²SCAN single point, 2 runs (20 atoms): 29 s (27 k-points) and 83 s (108 k-points) on 4 vCPUs (Intel Xeon).", "Together these used 5.2 vCPU-hours.", "Its runs, timed or not, include those on the perfect crystal."]}}